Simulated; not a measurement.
{"formula": "Ba2F5", "space_group": "Ibam", "property": "orbital make-up of the electronic states", "method": {"name": "r²SCAN, with Löwdin's projections of the states", "program": "our DFT code", "known_error": "In our tests on 61 crystals, our DFT code and VASP agreed within 0.05 eV on a centre and 1 point on a share nine times in ten, but another choice of orbitals often changes a share by 10 to 60% of itself, and typically moves a centre by 0.1 eV, or by 0.3 for an early metal's d and 0.7 for a metal's p."}, "notes": ["Our DFT code projects the states on free atoms' orbitals, made orthogonal by Löwdin's method, and our own script averages over energy, so counts and shares are approximate.", "A shell's centre is the mean energy of the middle 80% of its filled states, over all its element's atoms, and its marks are the means around their 10% and 90% points. Its count includes its share of the bonds, so a formally empty shell has one too.", "What a shell has below the lowest energy that is counted, as in the 2s bands of N, O and F, is left out, so its count can be short.", "Energies are from the Fermi level, and states are counted down to −12 eV, or −17 for Ba 5p. A shell may have gaps between its marks, so its centre is a mean and needn't be a level. Weight in a distant band can pull a mark far out, and the centre too.", "Densities of states are of both spins, and are converged to about 5%, except beside narrow peaks and in dips. Those at the Fermi level are averaged over about 0.1 eV, so beside a steep edge they take in its tail.", "The rest of the states lies in shells that aren't named, such as most elements' outer s, or in no orbital, as between the atoms. Most metals' empty p shells aren't projected on, so their neighbours' counts and shares take in part of that weight.", "The empty d shell of Ba is projected on for the shares, and not for the counts.", "The d shell of Ba is wide enough to take in part of the neighbours' states, so its weight at the Fermi level can be too high.", "These states are calculated without spin–orbit coupling, which would split Ba 5p.", "The remaining notes are on the crystal's structure and ground state.", "Without a U, r²SCAN can turn an insulating oxide or halide with moments into a metal.", "r²SCAN can give a metal moments that are too large, or that the real one lacks, and can choose the wrong order."], "caution": "The crystal's structure or ground state is in some doubt; see the notes after the results.", "values": {"filled_shells": {"Ba 5p": {"electrons_per_atom": 5.9, "centre_eV": -8.43, "lower_mark_eV": -8.7, "upper_mark_eV": -7.0}, "F 2p": {"electrons_per_atom": 5.7, "centre_eV": -1.36, "lower_mark_eV": -2.5, "upper_mark_eV": -0.5}}, "states_at_the_fermi_level_per_eV_per_atom": 0.13, "mean_states_per_eV_per_atom_in_ranges_from_the_fermi_level": {"−1.5 to 0 eV": 1.59, "−0.3 to 0 eV": 0.26, "0 to 0.3 eV": 0.13, "0 to 1.5 eV": 0.095}, "shares_at_the_fermi_level_percent": {"F 2p": 97, "Ba 5d": 1, "the rest": 2}, "states_at_the_fermi_level_per_eV_per_atom_of_its_element": {"Ba 5d": 0.003, "F 2p": 0.18}}, "structure": {"cell": {"a": 6.994, "b": 13.759, "c": 4.93}, "sites": [["Ba", "8j", 0.231, 0.3824, 0], ["F", "4a", 0, 0, 0.25], ["F", "8g", 0, 0.2369, 0.25], ["F", "8j", 0.1428, 0.5748, 0]], "relaxed_in": "r²SCAN", "starting_structure": "a calculated one from the Alexandria database"}, "ground_state": {"method": "r²SCAN", "program": "our DFT code", "energy_above_hull_meV_per_atom": 19, "magnetic_order": "ferromagnetic", "kind_of_order_is_decided_in_this_method": false}, "notes_on_the_results": {"notes": ["Within 1.5 eV of the Fermi level the density of states, per eV and atom and averaged over about 0.1 eV, is highest (2.32) at −0.75 eV. It stays above half of that from −2.28 to −0.28 eV, which reaches beyond those 1.5 eV. Within 1.5 eV of the Fermi level it is lowest (0.000) at the upper end of that range.", "The remaining notes are on the crystal's structure and ground state.", "The magnetic order is undecided, since the lowest states are too close to rank with confidence."]}, "run_times": {"this_property": ["Our DFT code, r²SCAN single point with density of states, 2 runs (14 atoms, 8×8×8 k-mesh, 14×14×14 k-mesh for the density of states, spin-polarised): 1.7 to 1.9 min each on 16 vCPUs (AMD EPYC).", "Of these, the runs added for the analysis of the shells (methods run: r²SCAN) used 27 vCPU-minutes.", "Of these, the runs added for the analysis of the Fermi level (methods run: r²SCAN) used 30 vCPU-minutes.", "A calculation may also rest on runs that weren't added for it."]}}